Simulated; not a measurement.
{"formula": "Tl2(BF4)F4", "space_group": "C222", "property": "relaxed structure and formation energy", "method": {"name": "r²SCAN", "program": "our DFT code", "known_error": "On oxides and halides in our tests, it missed measured formation enthalpies by 0.07 eV per atom and volumes by 1% on average. Its competing phases and elements may have used any of our builds. Put on one zero, their energies agreed within 0.13 meV per atom in nine of ten, but about one magnetic run in fifty ended in another state."}, "notes": ["The values with spin–orbit coupling rest on a further run, with no atom moved. All the others leave it out. In our tests on six compounds, our DFT code and VASP differed by 0.01 eV per atom on average in the coupling's effect on the formation energy.", "The hull is built from a list of measured and predicted phases of these elements, in the same method. Most of those were relaxed by a learned potential and then loosely by DFT, which in a few left the potential's cell as it was.", "Without spin–orbit coupling, which lowers free atoms of Tl, Pb, Bi and Po, the cohesive energy is too high.", "The states at the Fermi level are averaged over about 0.1 eV.", "A label such as F1 counts that element's sites, in the structure's order.", "The formation energy is relative to hcp Tl, α-rhombohedral B and F₂ molecules.", "Our list of phases has no other structure of this formula, so none was compared."], "caution": "Some of these results are doubtful; see the notes after them.", "values": {"formation_energy_eV_per_atom": -2.34, "energy_above_hull_meV_per_atom": 71, "cohesive_energy_eV_per_atom": 3.92, "band_gap_eV": 0.0, "states_at_fermi_level_per_eV_per_atom": 0.14, "unenhanced_sommerfeld_coefficient_mJ_per_K2_per_mol_of_atoms": 0.32, "density_g_per_cm3": 5.8, "volume_Å3_per_atom": 14.87, "magnetic_order": "none", "formation_energy_with_spin_orbit_eV_per_atom": -2.312, "band_gap_with_spin_orbit_eV": 0.0, "states_at_fermi_level_with_spin_orbit_per_eV_per_atom": 0.14, "dimensions_of_bonding": 3, "is_polar": false, "nearest_neighbours_Å": {"B–F": 1.4, "Tl–F": 2.17}, "neighbours": {"Tl": "7 F at 2.17 to 2.53 Å", "B": "4 F at 1.40 Å", "F1": "3 Tl (2 at 2.28 and 1 at 2.43 Å)", "F2": "2 Tl at 2.17 Å (175° apart)", "F3": "1 B at 1.40 Å and 1 Tl at 2.53 Å (B–F–Tl 126°)"}, "shortest_distances_of_other_pairs_Å": {"Tl–Tl": 3.82}, "lowest_mixture_of_other_formulas": [{"formula": "TlF3", "space_group": "Pnma", "share_of_atoms": 0.545, "formation_energy_eV_per_atom": -2.006, "structure_is_from": "the Materials Project"}, {"formula": "TlBF4", "space_group": "Pnma", "share_of_atoms": 0.273, "formation_energy_eV_per_atom": -2.831, "structure_is_from": "the Materials Project"}, {"formula": "BF3", "space_group": "P2_1/c", "share_of_atoms": 0.182, "formation_energy_eV_per_atom": -2.998, "structure_is_from": "the Materials Project"}], "energy_above_that_mixture_meV_per_atom": 71}, "structure": {"cell": {"a": 4.322, "b": 17.488, "c": 4.329}, "sites": [["Tl", "4g", 0, 0.3402, 0], ["B", "2a", 0, 0, 0], ["F", "4g", 0, 0.201, 0], ["F", "4h", 0, 0.3343, 0.5], ["F", "8l", 0.1879, 0.0466, 0.1855]], "relaxed_in": "r²SCAN", "before_relaxation": {"source": "a calculated one from the Alexandria database", "space_group": "P1", "cell": {"a": 4.388, "b": 4.429, "c": 9.207, "alpha": 97.48, "beta": 94.83, "gamma": 93.58}, "sites": [["Tl", "1a", 0, 0, 0], ["Tl", "1a", 0.0618, 0.6008, 0.3498], ["B", "1a", 0.1184, 0.1871, 0.6614], ["F", "1a", 0.0009, 0.5167, 0.0626], ["F", "1a", 0.0485, 0.0759, 0.2611], ["F", "1a", 0.2719, 0.9718, 0.5703], ["F", "1a", 0.3202, 0.3809, 0.7588], ["F", "1a", 0.4977, 0.9792, 0.9976], ["F", "1a", 0.5593, 0.5977, 0.3362], ["F", "1a", 0.9138, 0.0158, 0.7424], ["F", "1a", 0.9319, 0.3496, 0.5686]]}}, "notes_on_the_results": {"notes": ["DFT reaches this structure both by itself and after a learned potential has taken the relaxation's first steps. No distortion of lower symmetry was looked for, except any that an order of spins or orbitals brings, so the crystal may be unstable against one.", "The crystal's relaxation began in space group P1 with 11 atoms in the primitive cell, and ended within 0.03 Å of the higher symmetry of space group C222.", "Through its 7 F, Tl shares edges with 2 Tl, and corners with 4 Tl and 2 B. Through its 4 F, B shares corners with 4 Tl.", "No moments survive from a start with parallel spins.", "Its Fermi level lies about 2.0 eV above a gap of about 1.5 eV, with 1 electron between them for every 11 atoms.", "In our runs, under 1% of the halogen-rich crystals that began from a measured structure were metals without moments. So the real crystal may distort, split its valences or take moments, and have a gap, though HSE06 seldom opened one in such a metal's own structure."]}, "run_times": {"relaxation_and_ground_state": ["The learned potential PET-MAD, first guess at the structure, which DFT may not use (11 atoms): 14 s on 4 vCPUs (Intel Xeon).", "Our DFT code, r²SCAN single point, 3 runs (11 atoms): from 22 s (140 k-points, light settings) to 31 s (60 k-points, spin-polarised) on 4 vCPUs (Intel Xeon), summing to 82 s.", "Our DFT code, r²SCAN single point (11 atoms, 140 k-points, spin-polarised, light settings): 8 s on 16 vCPUs (Intel Xeon).", "Our DFT code, r²SCAN relaxation, 4 runs (11 atoms): from 13 s (108 k-points, 5 steps) to 56 s (576 k-points, 5 steps) on 16 vCPUs (Intel Xeon), summing to 2.1 min.", "Our DFT code, r²SCAN single point with band energies (11 atoms, 270 k-points, bands at 649 k-points): 23 s on 16 vCPUs (Intel Xeon).", "Our DFT code, r²SCAN single point with density of states (11 atoms, 140 k-points, 1,120-point k-mesh for the density of states): 16 s on 16 vCPUs (Intel Xeon).", "Our DFT code, r²SCAN+SOC single point with density of states (11 atoms, 140 k-points, 1,120-point k-mesh for the density of states): 1.7 min on 16 vCPUs (Intel Xeon).", "Together these used 81 vCPU-minutes."]}}